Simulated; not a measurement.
{"formula": "Tl2SrFeBr6", "space_group": "P-1", "property": "magnetic ground state among collinear orders", "method": {"name": "r²SCAN+U+rVV10 (U = 2.5 eV on Fe)", "program": "dft", "known_error": "On oxides and halides with a U in our tests, it told rightly whether a magnet has a net moment or is an antiferromagnet in 158 of 184, missed measured ordered moments by 0.3 μB on average, and gave an order to 10 of 11 that really have none. Its competing phases and elements may have used any of our builds. Put on one zero, their energies agreed within 0.13 meV per atom in nine of ten, but about one magnetic run in fifty ended in another state."}, "notes": ["The moments are spins alone, and a site's is that within a sphere whose radius is about 0.4 of its atom's shortest bond.", "A label such as Br2 counts that element's sites, in the structure's order.", "The values with spin–orbit coupling rest on a further run, with no atom moved and the spins started along c. All the others leave it out.", "In our tests on five chlorides and bromides, the gap in r²SCAN with a U was up to 1.5 eV too narrow.", "With a U, an order of the d orbitals can distort a crystal far more than it really does."], "caution": "Some of these results are doubtful; see the notes after them.", "structure": {"cell": {"a": 7.503, "b": 7.61, "c": 7.665, "alpha": 91.31, "beta": 118.99, "gamma": 117.16}, "sites": [["Tl", "2i", 0.4948, 0.7199, 0.2602], ["Sr", "1a", 0, 0, 0], ["Fe", "1g", 0, 0.5, 0.5], ["Br", "2i", 0.0282, 0.3438, 0.8122], ["Br", "2i", 0.0639, 0.8264, 0.6952], ["Br", "2i", 0.4742, 0.6958, 0.681]], "relaxed_in": "r²SCAN+U+rVV10 (U = 2.5 eV on Fe)", "starting_structure": "a calculated one from the Alexandria database"}, "values": {"magnetic_order": "antiferromagnetic", "kind_of_order_is_decided_in_this_method": true, "net_moment_μB_per_formula_unit": 0.0, "site_moments_μB": {"Fe": [3.63, -3.63], "Br2": [0.03, -0.03]}, "with_spin_orbit": {"sizes_of_spin_moments_μB": {"Fe": 3.63}}, "without_it_on_the_same_k_points": {"sizes_of_spin_moments_μB": {"Fe": 3.63}}, "list_of_orders": [{"order": "the ground state's order (spins opposed in all of the Fe–Fe pairs at 7.50 Å, all at 7.61 Å and none at 7.67 Å)", "energy_meV_per_magnetic_atom": -1.4}, {"order": "spins opposed in all of the Fe–Fe pairs at 7.50 Å, none at 7.61 Å and all at 7.67 Å", "energy_meV_per_magnetic_atom": -1.2}, {"order": "spins opposed in none of the Fe–Fe pairs at 7.50 Å, none at 7.61 Å and all at 7.67 Å", "energy_meV_per_magnetic_atom": -1.1}, {"order": "spins opposed in none of the Fe–Fe pairs at 7.50 Å, all at 7.61 Å and none at 7.67 Å", "energy_meV_per_magnetic_atom": -1.1}, {"order": "parallel spins", "energy_meV_per_magnetic_atom": 0}]}, "ground_state": {"method": "r²SCAN+U+rVV10", "program": "dft", "energy_above_hull_meV_per_atom": 64}, "notes_on_the_results": {"notes": ["By their coarse meshes of k-points, the list's energies can be several meV off.", "The crystal's relaxation began in space group R-3 with 10 atoms in the primitive cell, and didn't keep that symmetry.", "Spins are opposed in all of the Fe–Fe pairs at 7.50 Å and in all at 7.61 Å. The spins form alternating (1 −1 0) layers, 6.1 Å apart. With its spins parallel, the net moment is 4.00 μB per formula unit, which counts the spin outside the spheres too. The spins lie 7.5 Å or more apart and hardly couple, so they would be paramagnetic at all but the lowest temperatures.", "This is the lowest state found from nine collinear starts. The list's distances and energies, per Fe, are from rougher runs with fewer k-points, on the structure relaxed from parallel spins. With the full k-points, and relaxed only where that promised a gain, this state lies 1.0 meV per Fe below parallel spins. Relaxing this order promised next to no gain, so its structure is the one to which the parallel start relaxed. The list leaves out further states, from −0.7 up.", "The electrons with a U may settle in several states, and this is the lowest that a search found in this cell. The orbitals with a U have less symmetry than the starting structure, and the atoms were free to follow. A run that starts from free atoms' orbitals, with high parallel spins, ends instead in another insulating state. That lies 3 meV per atom above the lowest state that a search of the orbitals finds, with both on a starting guess that a learned potential had relaxed and DFT hadn't."]}}